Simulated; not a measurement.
{"formula": "C7H9NO4S", "space_group": "P-1", "property": "refractive index and optical absorption", "method": {"name": "r²SCAN+rVV10 by independent particles, moved to HSE06's gap, without excitons, local fields, phonons or spin–orbit coupling", "program": "dft", "known_error": "In our tests on three crystals of molecules or rare-gas atoms the refractive index was 6 to 9% too high, partly because their relaxed cells are denser than the measured ones."}, "notes": ["Local fields, which are strong in a molecule or a molecular ion, would lower the index most along its bonds, and can halve the birefringence, though they hardly changed a carbonate's.", "The onsets rest on HSE06's gap, which is too narrow in such crystals, and leave out excitons, which lower a real edge and so take back much of that error, or reverse it. In our two tests, that gap lay 0.3 and 0.4 eV above the measured edge of absorption.", "Coordinates of k are in the reciprocal axes of the conventional cell.", "The remaining notes are on the crystal's structure and ground state.", "In a crystal of molecules, the gap in r²SCAN+rVV10 was typically 35 to 45% narrower than by G₀W₀ in our tests."], "structure": {"cell": {"a": 7.215, "b": 8.008, "c": 8.141, "alpha": 63.2, "beta": 66.61, "gamma": 75.38}, "sites": [["C", "2i", 0.0169, 0.2835, 0.3725], ["C", "2i", 0.0513, 0.6009, 0.1341], ["C", "2i", 0.1269, 0.3425, 0.7423], ["C", "2i", 0.1224, 0.411, 0.1931], ["C", "2i", 0.1597, 0.6577, 0.5064], ["C", "2i", 0.2325, 0.4691, 0.5636], ["C", "2i", 0.3262, 0.6865, 0.8381], ["H", "2i", 0.0744, 0.137, 0.4158], ["H", "2i", 0.1016, 0.0746, 0.7923], ["H", "2i", 0.1837, 0.0843, 0.9526], ["H", "2i", 0.2569, 0.3609, 0.1], ["H", "2i", 0.3471, 0.1195, 0.7295], ["H", "2i", 0.3088, 0.5732, 0.8074], ["H", "2i", 0.3698, 0.4223, 0.4698], ["H", "2i", 0.3636, 0.8111, 0.7038], ["H", "2i", 0.4434, 0.6443, 0.9053], ["O", "2i", 0.1394, 0.7383, 0.9647], ["O", "2i", 0.1481, 0.9595, 0.2023], ["O", "2i", 0.3956, 0.9221, 0.3511], ["O", "2i", 0.4472, 0.7316, 0.1696], ["N", "2i", 0.1945, 0.1437, 0.8061], ["S", "2i", 0.3005, 0.8283, 0.2887]], "relaxed_in": "r²SCAN+rVV10", "starting_structure": "a measured one from the Crystallography Open Database"}, "values": {"refractive_index_at_long_wavelengths": 1.75, "electronic_permittivity": 3.08, "refractive_index_at_589_nm": 1.79, "refractive_index_at_589_nm_by_polarisation": {"at 34° from c": 1.59, "at 43° from b": 1.84, "at 60° from c": 1.93}, "birefringence_at_long_wavelengths": 0.305, "birefringence_at_589_nm": 0.346, "abbe_number": 27, "onset_of_direct_absorption_at_1_per_μm_eV": 4.76, "onset_above_band_gap_eV": 0.08, "onset_of_direct_absorption_at_10_per_μm_eV": 4.88, "direct_absorption_at_589_nm_per_μm": 0, "efficiency_of_an_ideal_solar_cell_0.5_μm_thick_by_direct_absorption_percent": 0.0}, "ground_state": {"method": "r²SCAN+rVV10", "program": "dft", "energy_above_hull_meV_per_atom": 204, "magnetic_order": "none"}, "notes_on_the_results": {"notes": ["Every transition is moved up by 0.85 eV, which makes the least direct gap 4.74 eV, as in HSE06. The band gap in HSE06 is 4.68 eV, and without phonons nothing is absorbed between the two.", "The transition across r²SCAN+rVV10's least direct gap, at a point near k = (−0.05, 0.26, 0.46), is weak: its Kane energy 2|p|²/m is 0.04 eV, as a mean over polarisations. The first transition at that point whose mean Kane energy is 1 eV or more lies 0.23 eV higher.", "Some polarisation reaches 1 per μm at 4.74 eV, and at 5.07 eV all of them do, a spread of 0.33 eV. The first polarisation lies at 52° from b and the last at 30° from a, 84° apart.", "Up to 12 eV, the mean ε₂, smoothed by 0.1 eV, has peaks of 5.4 at 5.5 eV and 3.3 at 6.3 eV."]}, "run_times": {"this_property": ["HSE06 single point with band energies (44 atoms, 18 k-points, bands at 8 k-points): 39 s on 16 vCPUs (Intel Xeon).", "r²SCAN+rVV10 single point with independent-particle optics (44 atoms, 48 k-points, 24-point k-mesh for the optics, 171 bands, k·p interpolation between the k-points): 38 s on 16 vCPUs (Intel Xeon).", "r²SCAN+rVV10 single point with independent-particle optics (44 atoms, 48 k-points, 1 k-point for the optics, 64 empty bands): 25 s on 16 vCPUs (Intel Xeon).", "Together these used 27 vCPU-minutes."]}}